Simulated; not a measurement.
{"formula": "SiP2", "space_group": "Pbam", "property": "point defect", "of": {"defect": "Ge on P's site", "site": ["P", "4h", 0.1109, 0.6145, 0.5]}, "method": {"name": "HSE06 supercell at one k-point, with the atoms held where r²SCAN+rVV10 left them after a search in PBEsol, and corrected for its size", "program": "VASP 6.6.1, with our DFT code for the band gap and the permittivities, and pydefect 0.10.1 for the correction", "known_error": "Only two deep acceptors' levels were checked, which were 0.06 and 0.13 eV deeper than measured."}, "notes": ["Only the nearest neighbours are listed, so longer bonds may be left out.", "The remaining notes are on the crystal's structure and ground state.", "The gap in r²SCAN+rVV10 is typically 20 to 30% too narrow, by our tests."], "structure": {"cell": {"a": 9.917, "b": 14.535, "c": 3.439}, "sites": [["Si", "4g", 0.093, 0.1505, 0], ["Si", "4h", 0.1895, 0.7661, 0.5], ["P", "4g", 0.1709, 0.2959, 0], ["P", "4g", 0.2277, 0.5529, 0], ["P", "4h", 0.0422, 0.8849, 0.5], ["P", "4h", 0.1109, 0.6145, 0.5]], "relaxed_in": "r²SCAN+rVV10", "starting_structure": "a calculated one from the Materials Project"}, "values": {"host_band_gap_eV": 1.88, "stable_charges": [1, 0, -1], "transition_levels": [{"charges": "+1/0", "above_valence_band_eV": 0.22, "below_conduction_band_eV": 1.66}, {"charges": "0/-1", "above_valence_band_eV": 0.9, "below_conduction_band_eV": 0.98}]}, "ground_state": {"method": "r²SCAN+rVV10", "program": "our DFT code", "energy_above_hull_meV_per_atom": 23, "magnetic_order": "none"}, "notes_on_the_results": {"notes": ["Charges from +1 to −1 were calculated, in a supercell of 72 atoms whose images lie 9.9 Å apart. There, at one mean-value k-point, away from Γ, VASP relaxed ten defect structures with PBEsol, and then, with r²SCAN+rVV10, the best at each charge that the defect held. A relaxation stops, often at its first step in the second functional, once it is predicted to gain under 4 meV more in the first or 8 meV in the second, and that gain is counted. One that runs out of steps may have up to 50 meV left. The size correction (after Kumagai and Oba) uses a static permittivity of 7.4 to 10.9 by axis. Of three sites it is on the one that is lowest at a charge of −1, by 0.59 and 0.67 eV in PBEsol. Its other charges were started only there, and on another site its levels may differ. Of the four sites that P has, only three were calculated.", "VASP then ran HSE06 on three of the defect's structures and on the perfect cell, with the atoms held. Those are the states that were stable in r²SCAN or might become so, and the hybrid hasn't tested any other charge. The valence-band top is the perfect cell's highest level, moved by r²SCAN's step from its k-point to the true top, and the gap of 1.9 eV is HSE06's by our DFT code.", "As the Fermi level rises through the gap, the defect's charge goes from +1 to 0, then −1. (+1/0) lies 0.22 eV above the valence-band top and 1.66 eV below the conduction-band bottom. (0/−1) lies 0.90 eV above the valence-band top and 0.98 eV below the conduction-band bottom.", "Counting from the valence-band top, the study from r²SCAN+rVV10's energies, in the same gap, has (+1/0) at 0.30 eV; (0/−1) at 0.90 eV. Not all of that study's levels are settled.", "At a charge of −1, it has 2 P at 2.44 Å and 1 Si at 2.50 Å, where P had 2 P at 2.26 Å and 1 Si at 2.34 Å, and lies 0.3 Å off the site. At a charge of 0, with one unpaired electron and 51% of the atoms' spin on one Ge, it has 2 P at 2.39 Å and 1 Si at 2.45 Å, where P had 2 P at 2.26 Å and 1 Si at 2.34 Å. At a charge of +1, it has 2 P at 2.39 Å and 1 Si at 2.43 Å, where P had 2 P at 2.26 Å and 1 Si at 2.34 Å.", "The remaining notes are on the crystal's structure and ground state.", "The crystal lies 23 meV per atom above another structure of this formula, a measured one (COD 8104412) in space group Pa-3, whose strongest bonds, judged by their lengths, form a three-dimensional network."]}, "run_times": {"this_property": ["Our DFT code, r²SCAN single point (24 atoms, 20 k-points): 10 s on 4 vCPUs (AMD EPYC).", "Our DFT code, r²SCAN single point (24 atoms, 84 k-points): 7 s on 16 vCPUs (AMD EPYC).", "Our DFT code, r²SCAN single point with band energies, 2 runs (24 atoms, 20 k-points): 8 s (bands at 24 k-points) and 10 s (bands at 43 k-points) on 16 vCPUs (AMD EPYC).", "Our DFT code, r²SCAN single point with band energies, 2 runs (24 atoms): 11 s (20 k-points, bands at 7 k-points) and 17 s (42 k-points, bands at 4 k-points) on 4 vCPUs.", "Our DFT code, HSE06 single point with band energies (24 atoms, 32 k-points, bands at 4 k-points): 3.3 min on 32 vCPUs (Intel Xeon).", "Our DFT code, r²SCAN DFPT Γ-point phonons, permittivity and Born charges with their ground state (24 atoms, 60 k-points, further k-points of its own for the field's response): 89 s on 16 vCPUs (AMD EPYC).", "pydefect, finite-size charge corrections, 11 runs: 2 to 3 s each on 4 vCPUs (AMD EPYC), summing to 24 s.", "Its runs, timed or not, include those on the perfect crystal, and the semilocal search for the defect's structures."]}}